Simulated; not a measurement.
{"formula": "Sr6Pt2In", "space_group": "Immm", "property": "orbital make-up of the electronic states", "method": {"name": "r²SCAN, with Löwdin's projections of the states", "program": "our DFT code", "known_error": "In our tests on 61 crystals, our DFT code and VASP agreed within 0.05 eV on a centre and 1 point on a share nine times in ten, but another choice of orbitals often changes a share by 10 to 60% of itself, and typically moves a centre by 0.1 eV, or by 0.3 for an early metal's d and 0.7 for a metal's p."}, "notes": ["Our DFT code projects the states on free atoms' orbitals, made orthogonal by Löwdin's method, and our own script averages over energy, so counts and shares are approximate.", "A shell's centre is the mean energy of the middle 80% of its filled states, over all its element's atoms, and its marks are the means around their 10% and 90% points. Its count includes its share of the bonds, so a formally empty shell has one too.", "Energies are from the Fermi level, and states are counted down to −12 eV, or −17 for In 5s and In 5p. A shell may have gaps between its marks, so its centre is a mean and needn't be a level. Weight in a distant band can pull a mark far out, and the centre too.", "Densities of states are of both spins, and are converged to about 5%, except beside narrow peaks and in dips. Those at the Fermi level are averaged over about 0.1 eV, so beside a steep edge they take in its tail.", "The rest of the states lies in shells that aren't named, such as most elements' outer s, or in no orbital, as between the atoms. Most metals' empty p shells aren't projected on, so their neighbours' counts and shares take in part of that weight.", "The empty d shell of Sr is projected on for the shares, and not for the counts.", "The d shell of Sr is wide enough to take in part of the neighbours' states, so its weight at the Fermi level can be too high.", "These states are calculated without spin–orbit coupling, which would split In 5p and Pt 5d.", "The remaining notes are on the crystal's structure and ground state.", "r²SCAN can give a metal moments that are too large, or that the real one lacks, and can choose the wrong order."], "structure": {"cell": {"a": 10.203, "b": 10.564, "c": 11.57}, "sites": [["Sr", "8l", 0, 0.3067, 0.2422], ["Sr", "8m", 0.1774, 0, 0.1587], ["Sr", "8n", 0.2908, 0.3244, 0], ["Pt", "4g", 0, 0.192, 0], ["Pt", "4i", 0, 0, 0.3744], ["In", "2b", 0, 0.5, 0.5], ["In", "2d", 0.5, 0, 0.5]], "relaxed_in": "r²SCAN", "starting_structure": "a calculated one from the Alexandria database"}, "values": {"filled_shells": {"Pt 5d": {"electrons_per_atom": 9.5, "centre_eV": -2.84, "lower_mark_eV": -3.3, "upper_mark_eV": -2.1}, "In 5s": {"electrons_per_atom": 1.7, "centre_eV": -5.06, "lower_mark_eV": -5.9, "upper_mark_eV": -2.3}, "In 5p": {"electrons_per_atom": 3.4, "centre_eV": -0.99, "lower_mark_eV": -2.6, "upper_mark_eV": -0.2}}, "states_at_the_fermi_level_per_eV_per_atom": 0.59, "mean_states_per_eV_per_atom_in_ranges_from_the_fermi_level": {"−1.5 to 0 eV": 0.52, "−0.3 to 0 eV": 0.65, "0 to 0.3 eV": 0.59, "0 to 1.5 eV": 0.79}, "shares_at_the_fermi_level_percent": {"Sr 4d": 58, "In 5p": 15, "Pt 5d": 4, "the rest": 21}, "states_at_the_fermi_level_per_eV_per_atom_of_its_element": {"Sr 4d": 0.52, "Pt 5d": 0.11, "In 5s": 0.02, "In 5p": 0.82}}, "ground_state": {"method": "r²SCAN", "program": "our DFT code", "energy_above_hull_meV_per_atom": 51, "magnetic_order": "ferromagnetic"}, "notes_on_the_results": {"notes": ["Within 1.5 eV of the Fermi level the density of states, per eV and atom and averaged over about 0.1 eV, is highest (1.12) at +1.15 eV. Within 1.5 eV of the Fermi level it is lowest (0.32) at −1.15 eV."]}, "run_times": {"this_property": ["Our DFT code, r²SCAN single point with density of states, 8 runs (18 atoms, 9×9×9 k-mesh for the density of states, spin-polarised): from 2.9 min (5×5×5 k-mesh) to 22 min (8×8×8 k-mesh) on 16 vCPUs, summing to 77 min.", "Of these, the runs added for the analysis of the shells (methods run: r²SCAN) used 12 vCPU-hours.", "Of these, the runs added for the analysis of the Fermi level (methods run: r²SCAN) used 8.6 vCPU-hours.", "A calculation may also rest on runs that weren't added for it."]}}